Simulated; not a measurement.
{"formula": "La2Te", "space_group": "Cmcm", "property": "Bader charges", "method": {"name": "r²SCAN+rVV10, with Bader's analysis of the density", "program": "our DFT code", "known_error": "In our tests on over 100 crystals, our DFT code's and VASP's mean charges of an element differed by 0.01 e in the median, and by about 0.3 e at most, in perchlorates, where our DFT code's match a calculation with all the electrons."}, "notes": ["Sites are numbered by element in the order of the structure's list, and are given only where an element's atoms differ by 0.05 e or more.", "A Bader charge is not an oxidation state: in a salt it's usually smaller, and in an alloy it also counts how the atoms share the space.", "Our own script averages the atoms' charges, and gives any maximum of the density on a bond between two like atoms of a non-metal or metalloid to those atoms.", "Electrons between the atoms, as in an electride, count as an atom's unless the density has a maximum there.", "The values leave out spin–orbit coupling."], "caution": "The crystal's structure or ground state is in some doubt; see the notes after the results.", "values": {"mean_charges_e": {"La": 0.78, "Te": -1.55}, "charges_of_unlike_sites_e": {"La1": 0.53, "La2": 1.02}, "mean_basin_volumes_Å3": {"La": 30.3, "Te": 38.9}}, "structure": {"cell": {"a": 4.149, "b": 14.818, "c": 6.47}, "sites": [["La", "4a", 0, 0, 0], ["La", "4c", 0, 0.3046, 0.25], ["Te", "4c", 0, 0.6378, 0.25]], "relaxed_in": "r²SCAN+rVV10", "starting_structure": "a calculated one from the Alexandria database"}, "ground_state": {"method": "r²SCAN+rVV10", "program": "our DFT code", "energy_above_hull_meV_per_atom": 34, "magnetic_order": "none"}, "notes_on_the_results": {"notes": ["The remaining notes are on the crystal's structure and ground state.", "The crystal lies 34 meV per atom above another structure of this formula, one from Alexandria in space group I4/mmm."]}, "run_times": {"this_property": ["Our DFT code, r²SCAN+rVV10 single point with Bader charges (6 atoms, 480 k-points): 34 s on 4 vCPUs (Intel Xeon)."]}}